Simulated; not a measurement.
{"formula": "InAlP2", "space_group": "I-42d", "property": "relaxed structure and ground state", "method": {"name": "vdW-DF2", "program": "VASP 6.6.1", "in_general": "The crystal is relaxed with density functional theory in VASP, a plane-wave PAW code, using vdW-DF2, a nonlocal van der Waals functional, with spin. DFT starts from a learned potential's guess (PET-MAD or PET-OMat) where that lies near the starting structure, and from the starting structure too where the guess goes far. A few collinear magnetic orders are tried wherever a moment survives, and the relaxation keeps the starting symmetry unless such an order lowers it. All this is at 0 K, for perfectly ordered crystals, without zero-point energy, spin–orbit coupling or a Hubbard U. VASP gives the energies, forces and stresses, and our own optimiser moves the atoms and the cell, with the stress corrected for the finite cutoff.", "caveats": ["The real crystal is zinc blende with In and Al at random. This is an ordered model of it, of the chalcopyrite type."]}, "values": {"volume_Å3_per_atom": 24.63, "density_g_per_cm3": 3.43, "formation_energy_eV_per_atom": -0.555, "band_gap_eV": 1.22, "least_direct_gap_eV": 1.22, "magnetic_order": "none"}, "structure": {"cell": {"a": 5.834, "c": 11.577}, "sites": [["In", "4a", 0, 0, 0], ["Al", "4b", 0, 0, 0.5], ["P", "8d", 0.2823, 0.25, 0.125]], "relaxed_in": "vdW-DF2", "starting_structure": "a calculated one from the Alexandria database", "before_relaxation": {"space_group": "I-42d", "cell": {"a": 5.725, "c": 11.394}, "sites": [["In", "4a", 0, 0, 0], ["Al", "4b", 0, 0, 0.5], ["P", "8d", 0.2781, 0.25, 0.125]]}}, "notes_on_the_results": {"notes": ["Relaxed InAlP₂: space group I-42d, 8 atoms in the primitive cell, 24.63 Å³ per atom, 3.43 g/cm³", "Neighbours: In has 4 P at 2.63 Å [InP₄ tetrahedron]. Al has 4 P at 2.42 Å [AlP₄ tetrahedron]. P has 2 Al at 2.42 Å and 2 In at 2.63 Å.", "Formation energy: −0.555 eV per atom, from tetragonal In (space group I4/mmm), fcc Al (space group Fm-3m) and black P (space group Cmce; measured enthalpies usually start from red P or else from white P, which lies higher).", "Magnetism: no moments survive from a start with parallel spins.", "Band gap (vdW-DF2): 1.22 eV, direct, at Γ."]}, "run_times": {"this_calculation": ["The learned potential PET-MAD, first guess at the structure, which DFT may not use (8 atoms): 18 s on 4 vCPUs (Intel Xeon).", "VASP, vdW-DF2 single point, 2 runs (8 atoms): 31 s (32 k-points, spin-polarised, light settings) and 40 s (5×5×5 k-mesh) on 16 vCPUs (Intel Xeon).", "The learned potential PET-OMat, finite-difference Hessian to precondition DFT's relaxation (8 atoms): 6 s on 4 vCPUs (AMD EPYC).", "VASP, vdW-DF2 relaxation (8 atoms, 32 k-points, 3 steps): 74 s on 16 vCPUs (Intel Xeon).", "VASP, vdW-DF2 single point with band energies (8 atoms, 75 k-points, bands at 52 k-points): 50 s on 16 vCPUs (Intel Xeon).", "Together these used 54 vCPU-minutes."]}}